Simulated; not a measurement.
{"formula": "LiVO3", "space_group": "C2/c", "property": "infrared spectrum", "method": {"name": "r²SCAN, from the harmonic vibrations at Γ and the Born charges", "program": "dft", "known_error": "In our tests of r²SCAN on 200 measured infrared and Raman lines of 41 crystals, half of the frequencies were within 1.6% and nine in ten within 7%, soft ones worst, but no intensity was compared with a measurement."}, "notes": ["By symmetry, the optical modes are 14Ag + 16Bg, seen in Raman spectra alone; and 13Au + 14Bu, seen in infrared spectra alone.", "Only a few kinds of bond are examined in naming a mode's motion, so it may also stretch others.", "The lines are at their harmonic, transverse frequencies, and a negative one is imaginary. Stability away from Γ wasn't calculated. Intensities are areas, averaged over directions and for a mole of the formula as it's written. A relative one has the largest as 100, and is null where symmetry forbids the line. Brackets give the direction of the field that is absorbed. Only the main shares of the kinetic energy are given.", "The remaining notes are on the crystal's structure and ground state.", "In a chromate or an alkali metal's vanadate, the gap in r²SCAN can be too wide, as four were by 15 to 23% in our tests."], "caution": "Some of these results are doubtful; see the notes after them.", "values": {"infrared_active_lines": 27, "strongest_line_cm-1": null, "as_calculated_for_the_unstable_structure": {"strongest_line_cm-1": 675, "its_intensity_km_per_mol": 1643, "total_intensity_km_per_mol": 4263, "highest_polar_longitudinal_frequency_cm-1": 1042, "lines": [{"frequency_cm-1": -35, "symmetry": "Bg", "relative_intensity": null, "raman_active": true, "kinetic_energy": "O 54%, V 29%, Li 17%"}, {"frequency_cm-1": 94, "symmetry": "Ag", "relative_intensity": null, "raman_active": true, "kinetic_energy": "V 58%, O 42%"}, {"frequency_cm-1": 103, "symmetry": "Bu (⊥ b)", "relative_intensity": 13, "raman_active": false, "kinetic_energy": "Li 67%, O 32%"}, {"frequency_cm-1": 115, "symmetry": "Ag", "relative_intensity": null, "raman_active": true, "kinetic_energy": "O 85%"}, {"frequency_cm-1": 117, "symmetry": "Au (∥ b)", "relative_intensity": 0, "raman_active": false, "kinetic_energy": "O 78%, V 18%"}, {"frequency_cm-1": 127, "symmetry": "Bu (⊥ b)", "relative_intensity": 1, "raman_active": false, "kinetic_energy": "Li 51%, O 45%"}, {"frequency_cm-1": 128, "symmetry": "Bg", "relative_intensity": null, "raman_active": true, "kinetic_energy": "O 65%, Li 27%"}, {"frequency_cm-1": 134, "symmetry": "Ag", "relative_intensity": null, "raman_active": true, "kinetic_energy": "V 50%, O 47%"}, {"frequency_cm-1": 141, "symmetry": "Bg", "relative_intensity": null, "raman_active": true, "kinetic_energy": "Li 63%, V 19%, O 18%"}, {"frequency_cm-1": 150, "symmetry": "Bu (⊥ b)", "relative_intensity": 0, "raman_active": false, "kinetic_energy": "O 57%, Li 33%"}, {"frequency_cm-1": 153, "symmetry": "Bg", "relative_intensity": null, "raman_active": true, "kinetic_energy": "O 50%, V 41%"}, {"frequency_cm-1": 177, "symmetry": "Ag", "relative_intensity": null, "raman_active": true, "kinetic_energy": "O 66%, V 20%"}, {"frequency_cm-1": 185, "symmetry": "Bu (⊥ b)", "relative_intensity": 0, "raman_active": false, "kinetic_energy": "O 61%, V 28%"}, {"frequency_cm-1": 188, "symmetry": "Au (∥ b)", "relative_intensity": 0, "raman_active": false, "kinetic_energy": "O 81%, V 16%"}, {"frequency_cm-1": 206, "symmetry": "Bg", "relative_intensity": null, "raman_active": true, "kinetic_energy": "O 53%, Li 41%"}, {"frequency_cm-1": 218, "symmetry": "Bg", "relative_intensity": null, "raman_active": true, "kinetic_energy": "Li 41%, O 36%, V 24%"}, {"frequency_cm-1": 226, "symmetry": "Au (∥ b)", "relative_intensity": 0, "raman_active": false, "kinetic_energy": "O 86%"}, {"frequency_cm-1": 228, "symmetry": "Bu (⊥ b)", "relative_intensity": 0, "raman_active": false, "kinetic_energy": "O 72%, V 18%"}, {"frequency_cm-1": 237, "symmetry": "Au (∥ b)", "relative_intensity": 2, "raman_active": false, "kinetic_energy": "O 51%, V 33%, Li 17%"}, {"frequency_cm-1": 238, "symmetry": "Ag", "relative_intensity": null, "raman_active": true, "kinetic_energy": "O 89%"}, {"frequency_cm-1": 244, "symmetry": "Bg", "relative_intensity": null, "raman_active": true, "kinetic_energy": "O 66%, V 17%, Li 17%"}, {"frequency_cm-1": 275, "symmetry": "Bu (⊥ b)", "relative_intensity": 2, "raman_active": false, "kinetic_energy": "O 63%, Li 30%"}, {"frequency_cm-1": 276, "symmetry": "Ag", "relative_intensity": null, "raman_active": true, "kinetic_energy": "O 69%, V 25%"}, {"frequency_cm-1": 296, "symmetry": "Bg", "relative_intensity": null, "raman_active": true, "kinetic_energy": "O 84%"}, {"frequency_cm-1": 313, "symmetry": "Au (∥ b)", "relative_intensity": 4, "raman_active": false, "kinetic_energy": "Li 48%, O 39%"}, {"frequency_cm-1": 323, "symmetry": "Ag", "relative_intensity": null, "raman_active": true, "kinetic_energy": "Li 59%, O 36%"}, {"frequency_cm-1": 324, "symmetry": "Bu (⊥ b)", "relative_intensity": 6, "raman_active": false, "kinetic_energy": "O 66%, V 17%, Li 16%"}, {"frequency_cm-1": 334, "symmetry": "Ag", "relative_intensity": null, "raman_active": true, "kinetic_energy": "Li 78%, O 21%"}, {"frequency_cm-1": 340, "symmetry": "Au (∥ b)", "relative_intensity": 7, "raman_active": false, "kinetic_energy": "Li 58%, O 40%"}, {"frequency_cm-1": 347, "symmetry": "Bu (⊥ b)", "relative_intensity": 11, "raman_active": false, "kinetic_energy": "O 53%, Li 42%"}, {"frequency_cm-1": 351, "symmetry": "Bg", "relative_intensity": null, "raman_active": true, "kinetic_energy": "O 73%, Li 25%"}, {"frequency_cm-1": 355, "symmetry": "Au (∥ b)", "relative_intensity": 0, "raman_active": false, "kinetic_energy": "O 61%, Li 26%"}, {"frequency_cm-1": 364, "symmetry": "Au (∥ b)", "relative_intensity": 0, "raman_active": false, "kinetic_energy": "O 62%, V 20%, Li 17%"}, {"frequency_cm-1": 365, "symmetry": "Bg", "relative_intensity": null, "raman_active": true, "kinetic_energy": "Li 62%, O 33%"}, {"frequency_cm-1": 368, "symmetry": "Bu (⊥ b)", "relative_intensity": 0, "raman_active": false, "kinetic_energy": "Li 72%, O 27%"}, {"frequency_cm-1": 380, "symmetry": "Ag", "relative_intensity": null, "raman_active": true, "kinetic_energy": "O 79%, V 16%"}, {"frequency_cm-1": 384, "symmetry": "Bg", "relative_intensity": null, "raman_active": true, "kinetic_energy": "Li 58%, O 41%"}, {"frequency_cm-1": 400, "symmetry": "Au (∥ b)", "relative_intensity": 5, "raman_active": false, "kinetic_energy": "O 76%, Li 17%"}, {"frequency_cm-1": 403, "symmetry": "Bu (⊥ b)", "relative_intensity": 15, "raman_active": false, "kinetic_energy": "Li 50%, O 45%"}, {"frequency_cm-1": 409, "symmetry": "Bg", "relative_intensity": null, "raman_active": true, "kinetic_energy": "O 61%, Li 29%"}, {"frequency_cm-1": 417, "symmetry": "Ag", "relative_intensity": null, "raman_active": true, "kinetic_energy": "O 64%, Li 24%"}, {"frequency_cm-1": 499, "symmetry": "Bu (⊥ b)", "relative_intensity": 0, "raman_active": false, "kinetic_energy": "O 64%, V 33%"}, {"frequency_cm-1": 542, "symmetry": "Ag", "relative_intensity": null, "raman_active": true, "kinetic_energy": "O 73%, V 23%"}, {"frequency_cm-1": 575, "symmetry": "Bg", "relative_intensity": null, "raman_active": true, "kinetic_energy": "V 67%, O 31%"}, {"frequency_cm-1": 581, "symmetry": "Au (∥ b)", "relative_intensity": 0, "raman_active": false, "kinetic_energy": "V 59%, O 39%", "motion": "stretches V–O"}, {"frequency_cm-1": 675, "symmetry": "Bu (⊥ b)", "relative_intensity": 100, "raman_active": false, "kinetic_energy": "O 81%, V 19%", "motion": "stretches V–O"}, {"frequency_cm-1": 680, "symmetry": "Ag", "relative_intensity": null, "raman_active": true, "kinetic_energy": "O 80%, V 20%", "motion": "stretches V–O"}, {"frequency_cm-1": 815, "symmetry": "Au (∥ b)", "relative_intensity": 33, "raman_active": false, "kinetic_energy": "O 80%, V 20%", "motion": "stretches V–O"}, {"frequency_cm-1": 833, "symmetry": "Bg", "relative_intensity": null, "raman_active": true, "kinetic_energy": "O 74%, V 25%", "motion": "stretches V–O"}, {"frequency_cm-1": 914, "symmetry": "Bu (⊥ b)", "relative_intensity": 34, "raman_active": false, "kinetic_energy": "O 67%, V 32%", "motion": "stretches V–O"}, {"frequency_cm-1": 918, "symmetry": "Bg", "relative_intensity": null, "raman_active": true, "kinetic_energy": "O 85%", "motion": "stretches V–O"}, {"frequency_cm-1": 921, "symmetry": "Ag", "relative_intensity": null, "raman_active": true, "kinetic_energy": "O 68%, V 31%", "motion": "stretches V–O"}, {"frequency_cm-1": 931, "symmetry": "Au (∥ b)", "relative_intensity": 0, "raman_active": false, "kinetic_energy": "O 88%", "motion": "stretches V–O"}, {"frequency_cm-1": 975, "symmetry": "Au (∥ b)", "relative_intensity": 21, "raman_active": false, "kinetic_energy": "O 76%, V 24%", "motion": "stretches V–O"}, {"frequency_cm-1": 985, "symmetry": "Bg", "relative_intensity": null, "raman_active": true, "kinetic_energy": "O 75%, V 25%", "motion": "stretches V–O"}, {"frequency_cm-1": 989, "symmetry": "Ag", "relative_intensity": null, "raman_active": true, "kinetic_energy": "O 80%, V 20%", "motion": "stretches V–O"}, {"frequency_cm-1": 1007, "symmetry": "Bu (⊥ b)", "relative_intensity": 2, "raman_active": false, "kinetic_energy": "O 77%, V 22%", "motion": "stretches V–O"}]}}, "structure": {"cell": {"a": 10.228, "b": 8.348, "c": 5.838, "beta": 111.24}, "sites": [["Li", "4e", 0, 0.0794, 0.25], ["Li", "4e", 0, 0.7214, 0.25], ["V", "8f", 0.2149, 0.4047, 0.2357], ["O", "8f", 0.1119, 0.1116, 0.6635], ["O", "8f", 0.1475, 0.4707, 0.9224], ["O", "8f", 0.1478, 0.2266, 0.221]], "relaxed_in": "r²SCAN", "starting_structure": "a calculated one from the Materials Project"}, "ground_state": {"method": "r²SCAN", "program": "dft", "energy_above_hull_meV_per_atom": 0, "magnetic_order": "none"}, "notes_on_the_results": {"notes": ["No line or strength counts as a value, since the structure is unstable.", "The Born charges, as means over directions and each element's atoms, are 1.30 for Li, 3.88 for V and −1.73 for O. A line's dipole needn't follow from the mean Born charges, since their principal values run from 0.96 to 1.68 for Li, from 2.95 to 4.97 for V and from −4.83 to −0.71 for O.", "An imaginary frequency means that in r²SCAN the crystal would distort along that vibration. Moving the atoms along the vibration at 35i cm⁻¹ would lower the space group to P-1."]}, "run_times": {"this_property": ["r²SCAN DFPT Γ-point phonons, permittivity and Born charges with their ground state (20 atoms, 36 k-points, further k-points of its own for the field's response): 31 s on 16 vCPUs (AMD EPYC)."]}}